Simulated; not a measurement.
{"formula": "Cs2UBr6", "space_group": "Fm-3m", "property": "magnetic ordering temperature, exchange couplings and magnons", "method": {"name": "r²SCAN+U (U = 1 eV on uranium) fit to collinear orders' energies, with a classical Monte Carlo", "program": "The DFT code and UppASD 6.0.2", "known_error": "Our tests had too few crystals with such spins to give its error."}, "notes": ["These values belong to the calculated collinear order, which may well not be the real one, and another order would have others.", "The couplings are from the energies of collinear orders, with the relaxed crystal held. 8 runs were made, in cells of up to 36 atoms. The k-meshes have 9 to 18 points. The order's distortion, which is averaged out of the structure, is left out of these runs too. It lowers the calculated order, so the model can understate that order's stability and its ordering temperature.", "The Curie–Weiss temperature is much rougher than an ordering temperature, and can have the wrong sign where couplings compete.", "With the same couplings, quantum spins S would have mean-field and Curie–Weiss temperatures (S + 1)/S times as large as these classical ones.", "With a U the couplings and magnons may still be too strong. Classical spins order too low, which can hide that in the temperature.", "The remaining notes are on the crystal's structure and ground state.", "The ground state's moments on uranium are the spins alone, without the orbital moments that spin–orbit coupling brings. The real moments on uranium, and their order, may be quite different, or they may vanish.", "In our tests on UO₂, CeO₂ and CeF₃, the gap in r²SCAN+U was about 1 to 3 eV too narrow (against the measured gaps in Chen and Kaltsoyannis, J. Phys. Chem. C 126, 11426, 2022; Lukens et al., Chemical Science, 2023; and Itoh et al., Journal of Luminescence, 2009).", "With spin–orbit coupling a gap in r²SCAN+U is usually too narrow, so it needn't be nearer the real one than the gap without.", "r²SCAN+U can choose the wrong magnetic order, or give one to a crystal that really has none.", "With a U, an order of the f orbitals can distort a crystal far more than it really does."], "caution": "Some of these results are doubtful; see the notes after them.", "values": {"curie_temperature_K": null}, "structure": {"cell": {"a": 11.227}, "sites": [["Cs", "8c", 0.25, 0.25, 0.25], ["U", "4a", 0, 0, 0], ["Br", "24e", 0.2482, 0, 0]], "relaxed_in": "r²SCAN+U (U = 1 eV on uranium)", "starting_structure": "a calculated one from the Materials Project"}, "ground_state": {"method": "r²SCAN+U", "program": "dft", "energy_above_hull_meV_per_atom": 0, "magnetic_order": "ferromagnetic", "kind_of_order_is_decided_in_this_method": false}, "notes_on_the_results": {"notes": ["The fit is too poor for any of the figures below to be given as a value. Such a misfit comes from couplings of more than two spins, from orbitals that are filled differently in different orders, or from longer couplings than could be fitted.", "They are fitted to E = −Σ J e·e over pairs of unit vectors, so a positive J favours parallel spins. There is 1 coupling, out to 7.9 Å, which takes in those of longer bonds. The fit misses the energies by 0.04 meV per spin, where those energies span 0.15 meV per spin. The spins are U 2.0 μB, by the orders' net moments. Spin–orbit coupling is left out, and the functional describes the f moments of U badly, so what follows may be far from the truth.", "The chief couplings in meV, each with the first atom's number of such neighbours: U–U −0.01 (12 at 7.94 Å).", "All of one atom's couplings add up to: U −0.15 meV.", "Cooled in UppASD, the model ends in a spiral or canted state, 0.10 meV per spin below this order. In that state the U–U pairs at 7.94 Å that are parallel in this order have a mean cosine of −0.33.", "In a classical Monte Carlo (UppASD) the cooled state orders at 0.07 K, against 0.19 K in mean field. That state isn't the collinear order that was calculated. In one direction its order has next to no stiffness, since its layers or chains are hardly coupled or since couplings cancel, and a lone layer or chain of such spins never quite orders. So the Monte Carlo's figure is only an estimate: the temperature at which the order spreads across the finite sample that was simulated, or across one of its layers. Whether and where the real crystal orders would depend on its anisotropy and on quantum fluctuations, which are left out. The Curie–Weiss temperature is −0.58 K.", "The remaining notes are on the crystal's structure and ground state.", "The crystal's relaxation began in space group I4/mmm with 9 atoms in the primitive cell, and ended within 0.03 Å of the higher symmetry of space group Fm-3m.", "The magnetic order is undecided, since the lowest states are too close to rank with confidence. The spins lie 7.9 Å or more apart and hardly couple, so they would be paramagnetic at all but the lowest temperatures.", "The gap depends on the order: in r²SCAN+U and on the same k-points, another state, with opposed spins and no net moment, has a gap that is 0.09 eV wider.", "An order of the f orbitals strains the crystal by up to 0.4% and shifts atoms by up to 0.01 Å, which is averaged out in the structure that is given."]}, "run_times": {"this_property": ["r²SCAN+U single point, 4 runs (18 atoms, spin-polarised): from 46 s to 68 s (both of those: 18 k-points) on 4 vCPUs (AMD EPYC), summing to 3.8 min.", "r²SCAN+U single point, 4 runs (36 atoms, 9 k-points, spin-polarised): 36 to 79 s each on 16 vCPUs (AMD EPYC), summing to 3.6 min.", "UppASD, classical Heisenberg Monte Carlo temperature scan with the model's ground state (1 spin and 6 couplings per cell, supercells of some thousands of spins): 24 s on 16 vCPUs (AMD EPYC).", "Together these used 79 vCPU-minutes."]}}